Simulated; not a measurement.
{"formula": "CoNi9Cu2", "space_group": "P4/mmm", "property": "magnetic moments under pressure", "method": {"name": "r²SCAN, from cells of slightly less and more volume with the shape and atoms relaxed, at 0 K", "program": "dft", "known_error": "In our tests of r²SCAN on three strongly magnetic metals, the net moment's fall with pressure was within 12% of the measured one in two of them, but three times too small in YFe₂, and in 29 crystals whose d ln m/d ln V was 1 or more, another meta-GGA found no magnetic order in half, and typically differed by a factor of two in the rest."}, "notes": ["The remaining notes are on the crystal's structure and ground state.", "r²SCAN puts the magnetic metals Cr, Fe and Co too low in energy beside many of their compounds, so one that has been made can seem unstable, most of all where that element is among its competing phases.", "r²SCAN can give a metal moments that are too large, or that the real one lacks, and can choose the wrong order."], "values": {"log_moment_slope_with_log_volume": 0.78, "hydrostatic_bulk_modulus_GPa": 209}, "structure": {"cell": {"a": 3.495, "c": 10.469}, "sites": [["Co", "1a", 0, 0, 0], ["Ni", "1c", 0.5, 0.5, 0], ["Ni", "2e", 0, 0.5, 0.5], ["Ni", "2h", 0.5, 0.5, 0.3325], ["Ni", "4i", 0, 0.5, 0.1638], ["Cu", "2g", 0, 0, 0.3332]], "relaxed_in": "r²SCAN", "starting_structure": "a calculated one from the Alexandria database"}, "ground_state": {"method": "r²SCAN", "program": "dft", "energy_above_hull_meV_per_atom": 38, "magnetic_order": "ferromagnetic"}, "notes_on_the_results": {"notes": ["With 2% less and more volume (steps of 0.02 in ln V), and the shape and atoms relaxed, in the same magnetic order, the pressure changes by +4.39 and −3.98 GPa, which is a bulk modulus of 209 GPa. Each 1% of volume changes a by 0.34% and c by 0.32%.", "The integral of the spin density's size, which is 0.79 μB per atom, changes by −1.54% when squeezed and by +1.57% when stretched, so d ln m/d ln V is 0.78. The net moment changes by −0.108 and +0.109 μB per formula unit."]}, "run_times": {"this_property": ["r²SCAN relaxation in a fixed cell, 7 runs (12 atoms, 726 k-points, spin-polarised): from 24 s (1 step) to 48 s (3 steps) on 16 vCPUs (Intel Xeon), summing to 4.2 min."]}}